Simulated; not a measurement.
{"formula": "In6GaBi4", "space_group": "P-6m2", "property": "electric field gradients and quadrupole couplings", "method": {"name": "r²SCAN+rVV10", "program": "dft", "known_error": "In our tests on 74 crystals, 83 quadrupole couplings of various elements lay typically 10% from the measured ones, and within 25% four times in five, though small ones can be far off."}, "notes": ["Spin–orbit coupling is left out, which can move the gradients at and beside In and Bi. In our tests it moved some heavy elements' by next to nothing, and Bi's in Bi₂Se₃ by over half."], "caution": "Some of these results are doubtful; see the notes after them.", "values": {"sites": null}, "structure": {"cell": {"a": 10.672, "c": 3.226}, "sites": [["In", "3j", 0.5002, 0.4998, 0], ["In", "3k", 0.1414, 0.8586, 0.5], ["Ga", "1a", 0, 0, 0], ["Bi", "1c", "1/3", "2/3", 0], ["Bi", "3k", 0.8072, 0.1928, 0.5]], "relaxed_in": "r²SCAN+rVV10", "starting_structure": "a calculated one from the Alexandria database"}, "ground_state": {"method": "r²SCAN+rVV10", "program": "dft", "energy_above_hull_meV_per_atom": 143, "magnetic_order": "none"}, "notes_on_the_results": {"notes": ["The gradients are for atoms at rest. Vzz is the tensor's principal value of largest size, in 10²¹ V/m², and η its asymmetry. C_Q is the size of eQVzz/h, for ²⁰⁹Bi, which has spin 9/2 and Q = −422 mb (arXiv:2503.19488). A site's number counts its element's sites in the structure's order. None is given as a value, since a gradient at Bi didn't settle.", "The gradient at Bi1 didn't settle, since its Vzz of about +0.24 changes by 6.61 on a coarser mesh of k-points.", "At Bi2, Vzz = −29.7 at right angles to c and η = 0.47, so ²⁰⁹Bi has C_Q = 303 MHz and its highest NQR line at 49.6 MHz. A coarser mesh of k-points changes it by 9%.", "By Löwdin's projections, Bi2's p orbital along the axis of Vzz holds 1.11 electrons, and the two across it 0.97 each on average. These counts move charge from anions to cations, so they compare only between sites with like neighbours, and to about 0.03 electron. In our tests an imbalance of under 0.2 electron followed the gradient poorly.", "Vzz at other sites: In1 −3.75, In2 +4.80, Ga −2.21.", "At another element's site that isn't called unsure, a coarser mesh of k-points may change the gradient by up to a quarter, or by 0.04 × 10²¹ V/m² where it is small.", "The remaining notes are on the crystal's structure and ground state.", "The crystal's relaxation moved far from the starting structure."]}, "run_times": {"this_property": ["r²SCAN+rVV10 single point with electric field gradients (11 atoms, 720 k-points, 800 eV cutoff): 91 s on 16 vCPUs (Intel Xeon).", "r²SCAN+rVV10 single point with electric field gradients (11 atoms, 375 k-points, 800 eV cutoff): 4.6 min on 4 vCPUs (Intel Xeon).", "r²SCAN+rVV10 single point (11 atoms, 375 k-points): 64 s on 4 vCPUs (Intel Xeon).", "Together these used 47 vCPU-minutes."]}}